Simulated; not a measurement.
{"formula": "Zr2Pd3Zn", "space_group": "P4mm", "property": "optical response and colour of a metal", "method": {"name": "r²SCAN", "program": "dft", "known_error": "In our tests on 21 metals, its reflectance near 633 nm missed the measured one by 4 percentage points in the median, but by 19 to 28 in copper, TiN and AuAl₂, and in an earlier test by 38 in VN."}, "notes": ["The spectrum is that of independent particles, without local fields or spin–orbit coupling. The free electrons' damping isn't calculated, but taken as 0.1 eV. The transitions between bands are smeared by 0.1 eV, and their lifetimes, which would smooth peaks and dips, are left out.", "A reflectance is a flat surface's at normal incidence, and the colour is that of its mirror reflection in daylight. They and ε are means over polarisations. The film is free-standing and has that mean ε, and the sunlight is AM1.5G. The sphere is far smaller than the wavelength, and a value for a range is a mean over photon energy. The dip is the lowest clear local minimum from 390 to 750 nm, and its place is only rough.", "The lowest plasmon is taken as the first energy at which ε₁ rises through zero with an ε₂ under 2, or under 5 if that zero is sharp. The strongest peak of energy loss can lie far higher. Over 8 eV ε₁ often grazes zero, so the plasmon can be many eV wide, and another zero could have counted. Its energy hasn't been tested against measurement."], "values": {"unscreened_plasma_energy_of_free_electrons_eV": 3.53, "least_unscreened_plasma_energy_over_polarisations_eV": 2.86, "polarisation_of_plasmon_and_onset": "across c", "lowest_plasmon_eV": 11.57, "interband_onset_eV": null, "reflectance_percent": {"450 nm": 42, "550 nm": 48, "633 nm": 46, "650 nm": 46}, "permittivity_at_633_nm": {"ε1": 9.2, "ε2": 17}, "dip_in_reflectance": {"wavelength_nm": 460, "reflectance_percent": 42}, "interband_ε2": {"0.5 eV": 36, "0.75 eV": 15, "1 eV": 21, "1.25 eV": 18, "1.5 eV": 18, "2 eV": 18, "3 eV": 15, "5 eV": 13}, "colour_CIELAB": {"L*": 74, "a*": -1, "b*": 5, "C*": 5}, "sunlight_absorbed_by_an_opaque_piece_percent": 51, "daylight_through_a_10_nm_film_percent": 25, "width_of_hyperbolic_range_eV": 0.0, "absorption_of_a_small_sphere_in_water_um2_per_um3": {"400 to 700 nm": 12, "700 to 1350 nm": 5.6}, "mean_interband_ε2_from_800_to_2500_nm": 19}, "structure": {"cell": {"a": 3.464, "c": 8.568}, "sites": [["Zr", "1a", 0, 0, 0], ["Zr", "1b", 0.5, 0.5, 0.485], ["Pd", "1a", 0, 0, 0.3316], ["Pd", "1a", 0, 0, 0.672], ["Pd", "1b", 0.5, 0.5, 0.1458], ["Zn", "1b", 0.5, 0.5, 0.8172]], "relaxed_in": "r²SCAN", "starting_structure": "a calculated one from the Open Quantum Materials Database"}, "ground_state": {"method": "r²SCAN", "program": "dft", "energy_above_hull_meV_per_atom": 0, "magnetic_order": "none"}, "notes_on_the_results": {"notes": ["The free electrons' plasma energy is 3.53 eV (3.8 across c and 2.9 along c). The plasmon is given for light polarised across c, where the crystal conducts best. That polarisation's ε₁ first rises through zero at 0.82 eV, but with an ε₂ of 20 that is too damped to count as a plasmon. The lowest zero that is sharp, or has little loss, is the plasmon at 11.57 eV.", "Up to 8 eV, the mean ε₂ of the transitions between bands has a local peak of 18 at 4.5 eV. For light polarised across c, the ε₂ of the transitions between bands is already over 1 at 0.3 eV, the lowest energy that is looked at, so no onset is given. A clear window, in which it stays under 1 just above the plasmon, is looked for only where the plasmon lies under 5 eV.", "At 633 nm, depending on the polarisation, it reflects 45% across c and 48% along c, a contrast of 3 points.", "The absorption of a small sphere of it in water has no strong, clear peak between 0.5 and 5 eV, but rises to 42 μm² per μm³ by 5 eV. The sphere's plasmon needs ε₁ near −3.5 and a small ε₂.", "From 0.59 eV to 0.82 eV, ε₁ is negative for one polarisation and positive for another. But to count as hyperbolic it has to be larger in size than ε₂ in both, and no such range is 0.05 eV wide. Within that stretch it comes nearest at 0.73 eV, where ε is −10 + 18i across c and 9.4 + 17i along c."]}, "run_times": {"this_property": ["r²SCAN single point with independent-particle optics (6 atoms, 588 k-points, 147-point k-mesh for the optics, 102 bands, k·p interpolation between the k-points): 52 s on 4 vCPUs (AMD EPYC)."]}}